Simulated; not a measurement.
{"formula": "Zn3BeS4", "space_group": "I-42m", "property": "Seebeck coefficient against doping and temperature", "of": {"carriers": "holes"}, "method": {"name": "Boltzmann equation at a constant relaxation time, on r²SCAN's bands with spin–orbit coupling", "program": "The DFT code and BoltzTraP2 26.3.1"}, "notes": ["BoltzTraP2 interpolated the bands from 185 k-points that symmetry leaves distinct, and misses further points near the edges by about 1 meV.", "Each mass is that of one parabolic band with as many holes and the same conductivity or Seebeck coefficient.", "The values without an axis are for grains of all orientations side by side.", "While one sign of carrier conducts, the coefficient depends on how the relaxation time changes with energy, and not on its length. The second set of values has scattering in proportion to the density of states, which in doped crystals missed measurements by more, nearly always falling short, and sometimes had the wrong sign.", "Doping only moves the Fermi level in the static crystal's bands, which is crude at 10²¹ per cm³. Phonon drag and polarons are left out, and whether the crystal can be so doped or so heated isn't calculated.", "The remaining notes are on the crystal's structure and ground state.", "The gap in r²SCAN is typically 20 to 30% too narrow, by our tests."], "caution": "Some of these results are doubtful; see the notes after them.", "values": {"net_doping_per_cm3": [1e+18, 1e+19, 1e+20, 1e+21], "seebeck_coefficient_microvolt_per_K": {"300 K": [570, 375, 200, 71], "600 K": [687, 489, 296, 126], "900 K": [746, 548, 351, 168]}, "seebeck_coefficient_with_scattering_by_density_of_states_microvolt_per_K": {"300 K": [455, 266, 120, 45], "600 K": [598, 402, 219, 84], "900 K": [670, 473, 281, 116]}, "seebeck_coefficient_by_axis_microvolt_per_K": {"a": {"300 K": [567, 372, 196, 71], "600 K": [685, 487, 294, 127], "900 K": [745, 547, 351, 169]}, "c": {"300 K": [577, 382, 206, 70], "600 K": [691, 493, 300, 126], "900 K": [747, 549, 352, 167]}}, "conductivity_over_relaxation_time_1e18_per_ohm_m_s": {"300 K": [0.032, 0.32, 3.2, 32], "600 K": [0.032, 0.32, 3.2, 31], "900 K": [0.031, 0.31, 3.1, 31]}, "conductivity_over_relaxation_time_by_axis_1e18_per_ohm_m_s": {"a": {"300 K": [0.033, 0.33, 3.2, 31], "600 K": [0.031, 0.31, 3.1, 31], "900 K": [0.031, 0.31, 3.1, 30]}, "c": {"300 K": [0.031, 0.31, 3.1, 34], "600 K": [0.032, 0.32, 3.2, 33], "900 K": [0.032, 0.32, 3.2, 32]}}, "fermi_level_below_the_valence_band_top_eV": {"300 K": [-0.09, -0.03, 0.04, 0.18], "600 K": [-0.26, -0.14, -0.01, 0.17], "900 K": [-0.45, -0.27, -0.08, 0.14]}, "conductivity_mass_in_electron_masses": {"300 K": [0.88, 0.88, 0.89, 0.88], "600 K": [0.89, 0.89, 0.89, 0.9], "900 K": [0.91, 0.91, 0.91, 0.92]}, "seebeck_mass_in_electron_masses": {"300 K": [1.8, 1.8, 2.1, 2.4], "600 K": [2.2, 2.2, 2.3, 2.4], "900 K": [2.4, 2.4, 2.4, 2.4]}, "highest_power_factor_over_relaxation_time_1e10_W_per_m_K2_s": {"300 K": 18, "600 K": 50, "900 K": 86}, "doping_at_that_power_factor_per_cm3": {"300 K": 5e+20, "600 K": 1e+21, "900 K": 1e+21}, "seebeck_coefficient_at_that_power_factor_microvolt_per_K": {"300 K": 105, "600 K": 129, "900 K": 168}, "gap_of_these_bands_eV": 3.35}, "structure": {"cell": {"a": 5.262, "c": 10.485}, "sites": [["Zn", "2a", 0, 0, 0], ["Zn", "4d", 0, 0.5, 0.25], ["Be", "2b", 0, 0, 0.5], ["S", "8i", 0.2329, 0.2329, 0.382]], "relaxed_in": "r²SCAN", "starting_structure": "a calculated one from the Alexandria database"}, "ground_state": {"method": "r²SCAN", "program": "dft", "energy_above_hull_meV_per_atom": 12, "magnetic_order": "none"}, "notes_on_the_results": {"notes": ["The bands have a gap of 3.35 eV, against a gap of 3.37 eV without spin–orbit coupling.", "Within 0.3 eV of their top, the valence bands have maxima at Γ (one valley), at Γ (one valley, 0.03 eV lower) and at Γ (one valley, 0.10 eV lower).", "The highest power factor is sought among the dopings of 10¹⁷ to 10²¹ per cm³ that give the coefficient the carriers' own sign, and leave the Fermi level within 0.5 eV of the gap. At 900 K it is still rising at one of those limits."], "on_the_method": {"known_error": "In our only tests with gaps over 1 eV in r²SCAN, on three oxides and TiCoSb, whose gaps reach 2.2 eV, it fell short of all 14 measured coefficients, typically by a third."}}, "run_times": {"this_property": ["r²SCAN+SOC single point with band energies, 3 runs (8 atoms, 75 k-points): from 10 s (bands at 30 k-points) to 16 s (bands at 93 k-points) on 16 vCPUs (AMD EPYC), summing to 38 s.", "BoltzTraP2, band interpolation and Boltzmann transport (8 atoms, 16 bands, 185 irreducible k-points): 8 s on 4 vCPUs (AMD EPYC).", "BoltzTraP2, band interpolation and search for valleys (8 atoms, 16 bands, 185 irreducible k-points): 3 s on 4 vCPUs (AMD EPYC).", "Together these used 11 vCPU-minutes."]}}